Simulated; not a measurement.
{"formula": "Ba2SrCaNi", "space_group": "P4/mmm", "property": "relaxed structure and formation energy", "method": {"name": "r²SCAN", "program": "dft", "known_error": "On alloys and other crystals with few anions or none in our tests, it missed measured formation enthalpies by 0.05 eV per atom and volumes by 1.5% on average. Its competing phases and elements may have used any of our builds. Put on one zero, their energies agreed within 0.13 meV per atom in nine of ten, but about one magnetic run in fifty ended in another state."}, "notes": ["A learned potential took the relaxation's first steps, and DFT finished it. No distortion of lower symmetry was looked for, except any that an order of spins or orbitals brings, so the crystal may be unstable against one.", "The hull is built from a list of measured and predicted phases of these elements, in the same method. Most of those were relaxed by a learned potential and then loosely by DFT, which in a few left the potential's cell as it was.", "In our tests the cohesive energies of 22 transition metals missed by 0.4 eV per atom on average, and a compound carries its elements' errors in proportion.", "The states at the Fermi level are averaged over about 0.1 eV.", "Our list of phases has no other structure of this formula, so none was compared."], "caution": "Some of these results are doubtful; see the notes after them.", "values": {"formation_energy_eV_per_atom": 0.044, "energy_above_hull_meV_per_atom": 101, "cohesive_energy_eV_per_atom": 2.48, "band_gap_eV": 0.0, "states_at_fermi_level_per_eV_per_atom": 0.64, "unenhanced_sommerfeld_coefficient_mJ_per_K2_per_mol_of_atoms": 1.52, "density_g_per_cm3": 3.43, "volume_Å3_per_atom": 44.61, "magnetic_order": "antiferromagnetic", "kind_of_order_is_decided_in_this_method": true, "net_moment_μB_per_formula_unit": 0.0, "dimensions_of_bonding": 3, "is_polar": false, "nearest_neighbours_Å": {"Ca–Ni": 2.94, "Ba–Ni": 3.08, "Ba–Sr": 4.26}, "neighbours": {"Ba": "2 Ni at 3.08 Å (180° apart), 4 Sr at 4.26 Å and 4 Ca at 4.26 Å", "Sr": "8 Ba at 4.26 Å and 4 Ca at 4.35 Å [cuboctahedron]", "Ca": "2 Ni at 2.94 Å (180° apart), 8 Ba at 4.26 Å and 4 Sr at 4.35 Å", "Ni": "2 Ca at 2.94 Å and 4 Ba at 3.08 Å"}, "lowest_mixture_of_other_formulas": [{"formula": "CaNi", "space_group": "R-3m", "share_of_atoms": 0.4, "formation_energy_eV_per_atom": -0.114, "structure_is_from": "Alexandria"}, {"formula": "BaSr", "space_group": "C2/m", "share_of_atoms": 0.327, "formation_energy_eV_per_atom": -0.016, "structure_is_by_analogy": true}, {"formula": "Ba13Sr2", "space_group": "P-1", "share_of_atoms": 0.273, "formation_energy_eV_per_atom": -0.022, "structure_is_from": "Alexandria"}], "energy_above_that_mixture_meV_per_atom": 101}, "structure": {"cell": {"a": 6.154, "c": 5.889}, "sites": [["Ba", "2e", 0, 0.5, 0.5], ["Sr", "1a", 0, 0, 0], ["Ca", "1c", 0.5, 0.5, 0], ["Ni", "1d", 0.5, 0.5, 0.5]], "relaxed_in": "r²SCAN", "before_relaxation": {"source": "a calculated one from the Alexandria database", "space_group": "P4/mmm", "cell": {"a": 6.216, "c": 5.805}, "sites": [["Ba", "2e", 0, 0.5, 0.5], ["Sr", "1a", 0, 0, 0], ["Ca", "1c", 0.5, 0.5, 0], ["Ni", "1d", 0.5, 0.5, 0.5]]}}, "notes_on_the_results": {"notes": ["The formation energy is relative to bcc Ba, fcc Sr (ferromagnetic in r²SCAN, unlike the real metal; the moments lower that metal by about 8 meV per Sr atom), fcc Ca and ferromagnetic fcc Ni.", "Only some starts reach its moments, and DFT often gives such a metal moments that the real one lacks, so this one's may not be real."]}, "run_times": {"relaxation_and_ground_state": ["The learned potential PET-OMat, first guess at the structure, which DFT may not use (5 atoms): 11 s on 4 vCPUs (AMD EPYC).", "r²SCAN single point, 9 runs: from 6 s (5 atoms, 128 k-points, light settings) to 49 s (10 atoms, 64 k-points, spin-polarised, light settings) on 4 vCPUs (AMD EPYC), summing to 2.7 min.", "r²SCAN relaxation, 4 runs: from 10 s (5 atoms, 384 k-points, 4 steps) to 43 s (10 atoms, 192 k-points, spin-polarised, 4 steps) on 16 vCPUs (AMD EPYC), summing to 80 s.", "r²SCAN single point with band energies (10 atoms, 192 k-points, bands at 73 k-points, spin-polarised): 48 s on 16 vCPUs (AMD EPYC).", "Together these used 46 vCPU-minutes."]}}